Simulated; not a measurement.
{"formula": "Ti3Rh2Pt", "space_group": "P4/mmm", "property": "altermagnetism and spin splitting", "method": {"name": "r²SCAN", "program": "dft", "known_error": "Its classing of a given order agreed with a second analysis for all 137 antiferromagnets in our tests, so it is as sure as the calculated order and structure."}, "notes": ["The values leave out spin–orbit coupling.", "The remaining notes are on the crystal's structure and ground state.", "r²SCAN can give a metal moments that are too large, or that the real one lacks, and can choose the wrong order."], "caution": "The crystal's structure or ground state is in some doubt; see the notes after the results.", "structure": {"cell": {"a": 2.902, "c": 10.692}, "sites": [["Ti", "1a", 0, 0, 0], ["Ti", "2g", 0, 0, 0.3232], ["Rh", "2h", 0.5, 0.5, 0.1535], ["Pt", "1d", 0.5, 0.5, 0.5]], "relaxed_in": "r²SCAN", "starting_structure": "a calculated one from the Alexandria database"}, "values": {"is_altermagnet": false, "largest_spin_moment_within_a_sphere_μB": 0.53}, "ground_state": {"method": "r²SCAN", "program": "dft", "energy_above_hull_meV_per_atom": 35, "magnetic_order": "antiferromagnetic", "kind_of_order_is_decided_in_this_method": false}, "notes_on_the_results": {"notes": ["In the calculated order, spins are parallel out to 2.90 Å, and opposed in all of the Ti2–Ti2 pairs at 3.78 Å and in none at 4.10 Å. An element's sites are numbered as they come in the structure. The real crystal's pattern can be another.", "It isn't an altermagnet, since a translation takes one spin's atoms to the other's, which makes the two spins' bands the same at every k-point. None of the orders that were searched is one.", "The remaining notes are on the crystal's structure and ground state.", "The magnetic order is undecided, since the lowest states are too close to rank with confidence."]}}